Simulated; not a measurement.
{"material": "amorphous Er₀.₅Si₀.₅O₁.₂₇N₀.₃₂ on monolayer MoS₂", "family": "amorphous insulators on monolayer channels", "design": {"channel": "MoS2", "host": "Er", "guest": "Si", "share": 0.5, "nitrogen": 0.2}, "what": "one periodic stack of amorphous Er₀.₅Si₀.₅O₁.₂₇N₀.₃₂ and monolayer MoS₂, with two interfaces", "formula": "Er23Mo12H8N15O62S24Si23", "method": "A stack is periodic, with one perfect trigonal prismatic sheet of 12 formula units between the two faces of a film of the insulator. The film was melted and quenched alone by the learned potential PET-MAD, with every mass set to 25 u, and four hydrogens on each face, which extra anions balance (two H₂O in an oxide). Restraints kept it within 21 Å, the anions apart, and each hydrogen on an anion near its face. That potential, with D3's dispersion, laid the sheet on the film and set the stack's height. Then r²SCAN+rVV10 relaxed its atoms for up to about eight steps at Γ, and r²SCAN at one other k-point lined up the sheet and the film's middle by the potentials at their atoms. The insulator's edges are medians over 6 cells of the glass alone, which PET-MAD quenched and r²SCAN relaxed. They are from PBE0 with 1/ε∞ of exact exchange, in one snapshot of PET-MAD's zero-point and 300 K vibrations. The sheet is cut from the 2H crystal, as r²SCAN+rVV10 relaxes that. Its edges are the free sheet's in HSE06, each moved as spin–orbit coupling moves r²SCAN's. The code is our DFT code, but for the crystal, the spin–orbit shifts and the glass's ε∞, which are VASP's.", "check_against_measurements": {"summary": "This method failed its check, against 20 barriers for holes by photoemission on MoS₂ and WS₂ of one or more layers. A change of insulator was 1.31 eV off (root mean square), where 0.5 was allowed and predicting no change gives 1.28. The values were 1.0 eV off, and the worst, one each of TiO₂ and ZnO, 2.5 eV. Three changes of channel on silica were 0.95 eV off, against 0.57. Six conduction edges by internal photoemission were from 0.4 eV too low to 1.4 eV too high. These figures are from before hydrogen was tethered to the anions in the melt. The channel's gap, which the barrier for electrons subtracts, is unchecked, as are the density, the permittivity and the bonds.", "properties": {}}, "known_limit": "Where our DFT code holds a lanthanide's 4f shell in the core, it uses pslibrary's PAW files with an added f projector. That projector was set by agreement with VASP, so a repeat in VASP isn't wholly independent.", "caveats": ["The barriers rest on the dipoles of the film's faces, which the potential and the assumed amount of hydrogen set, and the standard errors leave that out. The potential feels no long-range field, and nothing keeps a film unpolarised. So a stack's barriers are for the film's middle, between faces whose own can differ by 2 eV. An insulator that is grown on a sheet may meet it quite differently, and its screening of the sheet's gap isn't included.", "A stack has a gap if r²SCAN gives it over 0.3 eV at its one k-point. The others are averaged in, and the mean is unsound if they are the majority.", "The learned potential treated Er as Y. DFT has Er with its 4f shell in the core, so the edges leave out any 4f levels.", "By our own rule, a cell is partly crystallised if its cations' strongest Bragg peak is over half a perfect crystal's. Glassy ones have 0.15 to 0.4 of it, and some lie between.", "The hybrid's gaps of these glasses can miss those of real films by about 2 eV either way. Silica's is 9.9 eV against a measured 8.9 (Afanas'ev and Stesmans, 2000).", "The quick quench leaves defects in some films, such as molecules of water, or silicon with under four anions."], "against_photoemission": "This very pair wasn't compared. In the check's SiO₂ on monolayer MoS₂, the insulator's conduction edge over the channel's valence edge is 1.41 eV above one group's measured value. In the check's SiO₂ on multilayer MoS₂, the insulator's conduction edge over the channel's valence edge is 0.97 eV above one group's measured value. Nitrogen moves the valence edge, and this design may miss by another amount.", "this_stack": {"electron_barrier_ev": 2.605, "hole_barrier_ev": 0.975, "r2scan_gap_at_one_k_point_ev": 1.355}, "mean_of_all_stacks": {"electron_barrier_ev": 2.751, "hole_barrier_ev": 0.829, "percent_with_a_gap": 93.75}, "partly_crystallised": false, "strongest_bragg_peak_of_the_cations": 0.196, "closest_pair_across_without_hydrogen": {"atoms": "S–O", "angstrom": 2.94}, "hydrogens_on_no_anion": 0, "oxygens_with_two_or_more_hydrogens": 0, "silicons_with_under_four_anions": 1, "quench_ps": 15.0, "structure_from_learned_potential": {"lattice_angstrom": [[11.0, 0.0, 0.0], [-5.5, 9.526, 0.0], [0.0, 0.0, 26.12]], "sites_fractional": [["Mo", 0.1499, 0.6598, 0.0681], ["S", 0.8159, 0.3255, 0.0091], ["S", 0.8164, 0.3267, 0.1277], ["Mo", 0.3175, 0.9931, 0.0674], ["S", 0.9833, 0.6582, 0.0079], ["S", 0.9836, 0.6618, 0.1271], ["Mo", 0.1499, 0.1617, 0.0671], ["S", 0.815, 0.8264, 0.0083], ["S", 0.8179, 0.8249, 0.1274], ["Mo", 0.3175, 0.4939, 0.0684], ["S", 0.9805, 0.1585, 0.0091], ["S", 0.9853, 0.1612, 0.1279], ["Mo", 0.483, 0.8256, 0.0692], ["S", 0.1501, 0.4929, 0.0088], ["S", 0.1503, 0.4936, 0.1278], ["Mo", 0.4832, 0.3276, 0.0678], ["S", 0.1506, 0.9938, 0.0077], ["S", 0.1475, 0.9929, 0.1243], ["Mo", 0.6499, 0.6597, 0.0683], ["S", 0.3179, 0.3286, 0.0082], ["S", 0.3165, 0.3265, 0.1274], ["Mo", 0.8175, 0.9924, 0.0691], ["S", 0.4838, 0.6613, 0.0092], ["S", 0.4837, 0.6594, 0.1282], ["Mo", 0.6496, 0.1602, 0.069], ["S", 0.3181, 0.8258, 0.0088], ["S", 0.3156, 0.8266, 0.1277], ["Mo", 0.8164, 0.4935, 0.0682], ["S", 0.4849, 0.1609, 0.0087], ["S", 0.4816, 0.1617, 0.1275], ["Mo", 0.9815, 0.8246, 0.0666], ["S", 0.6503, 0.4939, 0.0085], ["S", 0.6492, 0.4931, 0.1276], ["Mo", 0.9833, 0.3262, 0.0684], ["S", 0.6499, 0.9928, 0.01], ["S", 0.6509, 0.9935, 0.1287], ["Si", 0.1641, 0.4804, 0.3958], ["O", 0.7274, 0.7088, 0.6499], ["N", 0.6846, 0.2341, 0.3726], ["Er", 0.7788, 0.7427, 0.4131], ["Si", 0.3659, 0.6798, 0.5539], ["Si", 0.3522, 0.3198, 0.7957], ["N", 0.2751, 0.4799, 0.4415], ["O", 0.867, 0.972, 0.2377], ["Er", 0.0769, 0.3561, 0.4953], ["Er", 0.879, 0.451, 0.5873], ["Si", 0.468, 0.2632, 0.7017], ["O", 0.1915, 0.658, 0.7877], ["O", 0.5475, 0.4167, 0.6619], ["Er", 0.6063, 0.1613, 0.4946], ["Si", 0.6627, 0.7658, 0.5108], ["Er", 0.8946, 0.7324, 0.7895], ["O", 0.3921, 0.7747, 0.3437], ["O", 0.7206, 0.5716, 0.7376], ["N", 0.2303, 0.3534, 0.8116], ["O", 0.5506, 0.7091, 0.2751], ["O", 0.5566, 0.0547, 0.6426], ["O", 0.0686, 0.7085, 0.2883], ["O", 0.9053, 0.9856, 0.3905], ["Si", 0.9249, 0.5714, 0.2721], ["O", 0.4924, 0.0247, 0.2368], ["N", 0.8233, 0.1431, 0.4936], ["Er", 0.6998, 0.0059, 0.2502], ["O", 0.3546, 0.1115, 0.6725], ["N", 0.0161, 0.9969, 0.6391], ["Er", 0.3216, 0.9489, 0.6131], ["N", 0.3768, 0.9383, 0.7847], ["Si", 0.5363, 0.7763, 0.3275], ["N", 0.8076, 0.6294, 0.259], ["O", 0.9329, 0.6815, 0.4395], ["Si", 0.8493, 0.057, 0.5414], ["O", 0.0605, 0.9179, 0.3368], ["Si", 0.3976, 0.7326, 0.6698], ["O", 0.2379, 0.1265, 0.4974], ["Er", 0.8395, 0.4676, 0.41], ["O", 0.0354, 0.165, 0.7305], ["O", 0.2227, 0.9139, 0.4355], ["Si", 0.5118, 0.1164, 0.3904], ["O", 0.6494, 0.8402, 0.4587], ["N", 0.4493, 0.1939, 0.4341], ["O", 0.4189, 0.0913, 0.5494], ["O", 0.2705, 0.512, 0.5597], ["O", 0.0489, 0.4251, 0.8478], ["O", 0.9467, 0.1525, 0.8245], ["O", 0.7092, 0.3974, 0.4826], ["Er", 0.8125, 0.4032, 0.7259], ["Er", 0.3831, 0.4368, 0.6075], ["Si", 0.0589, 0.0491, 0.3644], ["O", 0.365, 0.7599, 0.6089], ["O", 0.1678, 0.636, 0.4029], ["N", 0.3434, 0.2855, 0.7338], ["Si", 0.2523, 0.335, 0.3192], ["Si", 0.6555, 0.487, 0.5174], ["Er", 0.1125, 0.7263, 0.4885], ["Si", 0.275, 0.0802, 0.4418], ["O", 0.867, 0.461, 0.322], ["O", 0.6077, 0.3302, 0.2867], ["O", 0.9426, 0.4814, 0.226], ["Er", 0.7628, 0.0736, 0.4058], ["Si", 0.9033, 0.0793, 0.7687], ["O", 0.3952, 0.0523, 0.3424], ["O", 0.3058, 0.7954, 0.6987], ["N", 0.4821, 0.374, 0.5354], ["Er", 0.9742, 0.8714, 0.2572], ["Er", 0.5494, 0.0306, 0.73], ["N", 0.5899, 0.2511, 0.735], ["O", 0.9023, 0.7955, 0.8631], ["O", 0.5558, 0.8326, 0.6882], ["N", 0.8161, 0.8858, 0.5398], ["O", 0.3306, 0.7544, 0.5084], ["O", 0.6811, 0.53, 0.3805], ["O", 0.0191, 0.4178, 0.7471], ["O", 0.775, 0.0574, 0.601], ["O", 0.3384, 0.3429, 0.2671], ["O", 0.1783, 0.1206, 0.4075], ["O", 0.7771, 0.2189, 0.2738], ["Si", 0.2318, 0.8069, 0.7575], ["Si", 0.0452, 0.514, 0.7988], ["Er", 0.4563, 0.4291, 0.4324], ["O", 0.8359, 0.5435, 0.6577], ["O", 0.999, 0.3684, 0.4146], ["O", 0.5581, 0.685, 0.3739], ["O", 0.5292, 0.7146, 0.5518], ["Er", 0.3998, 0.1548, 0.2688], ["Si", 0.0838, 0.2965, 0.8478], ["O", 0.0225, 0.1664, 0.5576], ["Er", 0.4281, 0.7592, 0.4295], ["Er", 0.1407, 0.0377, 0.7149], ["O", 0.2665, 0.1949, 0.5892], ["N", 0.6492, 0.6171, 0.4844], ["Si", 0.7091, 0.1587, 0.6193], ["Er", 0.2131, 0.8214, 0.35], ["O", 0.7652, 0.0713, 0.7425], ["Si", 0.3626, 0.2012, 0.5392], ["N", 0.535, 0.0006, 0.4275], ["O", 0.6631, 0.9407, 0.3313], ["O", 0.0995, 0.2519, 0.9054], ["O", 0.7731, 0.5642, 0.5625], ["Er", 0.5751, 0.5215, 0.3052], ["Si", 0.7049, 0.5656, 0.6767], ["Er", 0.9155, 0.7922, 0.5906], ["O", 0.4733, 0.3179, 0.8291], ["O", 0.2019, 0.9911, 0.2354], ["O", 0.3848, 0.3703, 0.3569], ["Si", 0.1033, 0.1525, 0.6092], ["O", 0.1102, 0.1778, 0.3232], ["O", 0.8788, 0.921, 0.7553], ["O", 0.8268, 0.2858, 0.6542], ["O", 0.1154, 0.8104, 0.5693], ["O", 0.9103, 0.5343, 0.7984], ["N", 0.0979, 0.8328, 0.7444], ["O", 0.3508, 0.5691, 0.6734], ["O", 0.0182, 0.5056, 0.5221], ["Er", 0.1872, 0.3846, 0.7205], ["Si", 0.7267, 0.2991, 0.3118], ["Er", 0.7807, 0.9246, 0.6756], ["O", 0.1638, 0.2991, 0.6413], ["O", 0.7027, 0.2462, 0.5708], ["O", 0.1955, 0.4431, 0.3371], ["H", 0.418, 0.9459, 0.219], ["H", 0.904, 0.3827, 0.2349], ["H", 0.7624, 0.5957, 0.2237], ["H", 0.2099, 0.9818, 0.1988], ["H", 0.9121, 0.838, 0.8959], ["H", 0.5321, 0.2971, 0.806], ["H", 0.3664, 0.9692, 0.8201], ["H", 0.1853, 0.312, 0.9234]]}, "structure_after_r2scan": {"lattice_angstrom": [[11.0, 0.0, 0.0], [-5.5, 9.526, 0.0], [0.0, 0.0, 26.12]], "sites_fractional": [["Mo", 0.095, 0.6391, 0.0767], ["S", 0.7602, 0.3052, 0.017], ["S", 0.7616, 0.3059, 0.1367], ["Mo", 0.2611, 0.9727, 0.0775], ["S", 0.9281, 0.6377, 0.0165], ["S", 0.9287, 0.6409, 0.1357], ["Mo", 0.094, 0.1397, 0.0766], ["S", 0.7606, 0.8053, 0.0158], ["S", 0.761, 0.8047, 0.1357], ["Mo", 0.2616, 0.4728, 0.0762], ["S", 0.9284, 0.1398, 0.0164], ["S", 0.9277, 0.1403, 0.1363], ["Mo", 0.4287, 0.8056, 0.077], ["S", 0.0948, 0.4731, 0.0164], ["S", 0.0959, 0.4722, 0.1359], ["Mo", 0.4278, 0.306, 0.0771], ["S", 0.0957, 0.9733, 0.0168], ["S", 0.0902, 0.9709, 0.1359], ["Mo", 0.5944, 0.6391, 0.0761], ["S", 0.2619, 0.3058, 0.017], ["S", 0.2605, 0.3062, 0.1365], ["Mo", 0.7628, 0.9725, 0.076], ["S", 0.428, 0.64, 0.0166], ["S", 0.4282, 0.6382, 0.1365], ["Mo", 0.5951, 0.1393, 0.0773], ["S", 0.2622, 0.8069, 0.0175], ["S", 0.2616, 0.805, 0.137], ["Mo", 0.7614, 0.4723, 0.0768], ["S", 0.4279, 0.1387, 0.0177], ["S", 0.4286, 0.1408, 0.1373], ["Mo", 0.9269, 0.8051, 0.0755], ["S", 0.5944, 0.4716, 0.017], ["S", 0.5949, 0.4735, 0.1367], ["Mo", 0.928, 0.3063, 0.0763], ["S", 0.5947, 0.9728, 0.0171], ["S", 0.5984, 0.972, 0.1364], ["Si", 0.1831, 0.4905, 0.3952], ["O", 0.7472, 0.7176, 0.6451], ["N", 0.699, 0.2349, 0.3736], ["Er", 0.7943, 0.744, 0.4104], ["Si", 0.3804, 0.6861, 0.5496], ["Si", 0.3615, 0.3204, 0.7918], ["N", 0.292, 0.486, 0.4409], ["O", 0.8843, 0.974, 0.2397], ["Er", 0.0921, 0.3681, 0.4937], ["Er", 0.889, 0.4567, 0.583], ["Si", 0.4823, 0.269, 0.6972], ["O", 0.2071, 0.6661, 0.7801], ["O", 0.5601, 0.4256, 0.6576], ["Er", 0.6211, 0.1705, 0.4924], ["Si", 0.6808, 0.7758, 0.5068], ["Er", 0.9127, 0.7411, 0.781], ["O", 0.4082, 0.7788, 0.3423], ["O", 0.7367, 0.5787, 0.7326], ["N", 0.2404, 0.3552, 0.8079], ["O", 0.5605, 0.698, 0.2757], ["O", 0.5699, 0.0606, 0.6382], ["O", 0.0865, 0.7119, 0.2906], ["O", 0.9171, 0.9871, 0.3893], ["Si", 0.9388, 0.5782, 0.2753], ["O", 0.5186, 0.0358, 0.2408], ["N", 0.8348, 0.1507, 0.4911], ["Er", 0.7235, 0.0163, 0.2542], ["O", 0.3668, 0.1179, 0.6675], ["N", 0.0298, 0.0042, 0.6344], ["Er", 0.3382, 0.9557, 0.6094], ["N", 0.3947, 0.9472, 0.7787], ["Si", 0.5486, 0.7722, 0.3267], ["N", 0.8266, 0.6426, 0.2642], ["O", 0.9482, 0.6848, 0.4367], ["Si", 0.8646, 0.0656, 0.5384], ["O", 0.0765, 0.9236, 0.3365], ["Si", 0.4132, 0.74, 0.6649], ["O", 0.2517, 0.1323, 0.4963], ["Er", 0.8529, 0.4711, 0.4104], ["O", 0.0541, 0.171, 0.7266], ["O", 0.234, 0.9195, 0.4337], ["Si", 0.5244, 0.1199, 0.3901], ["O", 0.6688, 0.8499, 0.4542], ["N", 0.463, 0.1995, 0.4333], ["O", 0.436, 0.1006, 0.5474], ["O", 0.2871, 0.5182, 0.5569], ["O", 0.0621, 0.4336, 0.8407], ["O", 0.9566, 0.1577, 0.8185], ["O", 0.7232, 0.4037, 0.4812], ["Er", 0.8266, 0.4101, 0.7199], ["Er", 0.3931, 0.441, 0.6051], ["Si", 0.0715, 0.0536, 0.364], ["O", 0.3794, 0.7673, 0.6043], ["O", 0.1934, 0.6498, 0.4025], ["N", 0.3577, 0.2919, 0.7296], ["Si", 0.2681, 0.3384, 0.3188], ["Si", 0.6708, 0.4963, 0.5151], ["Er", 0.1284, 0.7332, 0.486], ["Si", 0.2884, 0.0862, 0.4408], ["O", 0.8809, 0.4652, 0.3241], ["O", 0.6231, 0.3302, 0.2871], ["O", 0.9482, 0.4872, 0.2276], ["Er", 0.7692, 0.0667, 0.4075], ["Si", 0.917, 0.0842, 0.7625], ["O", 0.4078, 0.0579, 0.342], ["O", 0.3255, 0.8093, 0.6926], ["N", 0.4976, 0.3841, 0.5332], ["Er", 0.9968, 0.8791, 0.2585], ["Er", 0.5656, 0.037, 0.724], ["N", 0.6059, 0.2558, 0.7288], ["O", 0.9317, 0.8102, 0.8536], ["O", 0.5723, 0.8383, 0.6829], ["N", 0.8333, 0.8948, 0.5366], ["O", 0.3408, 0.7573, 0.5042], ["O", 0.6958, 0.5323, 0.38], ["O", 0.033, 0.4225, 0.7405], ["O", 0.7895, 0.064, 0.598], ["O", 0.354, 0.3393, 0.2671], ["O", 0.1917, 0.1273, 0.4066], ["O", 0.8012, 0.2265, 0.2757], ["Si", 0.2491, 0.8176, 0.7511], ["Si", 0.0603, 0.5224, 0.7913], ["Er", 0.4705, 0.438, 0.4313], ["O", 0.8487, 0.5462, 0.6532], ["O", 0.0181, 0.3859, 0.4148], ["O", 0.5699, 0.683, 0.3741], ["O", 0.5451, 0.7266, 0.5463], ["Er", 0.4151, 0.16, 0.2702], ["Si", 0.0921, 0.3017, 0.8426], ["O", 0.0377, 0.178, 0.5543], ["Er", 0.4441, 0.7655, 0.4274], ["Er", 0.157, 0.0462, 0.7087], ["O", 0.2826, 0.2077, 0.5863], ["N", 0.6665, 0.6262, 0.481], ["Si", 0.7238, 0.166, 0.6158], ["Er", 0.2312, 0.829, 0.351], ["O", 0.7802, 0.0768, 0.7352], ["Si", 0.3793, 0.2105, 0.5369], ["N", 0.5438, 0.0014, 0.4268], ["O", 0.6775, 0.9368, 0.3305], ["O", 0.0974, 0.2574, 0.9015], ["O", 0.7907, 0.5751, 0.5594], ["Er", 0.5905, 0.5215, 0.3067], ["Si", 0.7197, 0.5722, 0.6718], ["Er", 0.9343, 0.8032, 0.5861], ["O", 0.4809, 0.3177, 0.8262], ["O", 0.2248, 0.9833, 0.2374], ["O", 0.4011, 0.3752, 0.3565], ["Si", 0.1179, 0.1611, 0.6054], ["O", 0.124, 0.182, 0.3223], ["O", 0.8908, 0.925, 0.7486], ["O", 0.8414, 0.2941, 0.6502], ["O", 0.1333, 0.8224, 0.5649], ["O", 0.927, 0.5451, 0.7902], ["N", 0.1147, 0.8432, 0.7375], ["O", 0.362, 0.5751, 0.6697], ["O", 0.0337, 0.5151, 0.5201], ["Er", 0.2013, 0.3894, 0.7167], ["Si", 0.7432, 0.3018, 0.3134], ["Er", 0.7947, 0.9288, 0.67], ["O", 0.1785, 0.306, 0.639], ["O", 0.7168, 0.2535, 0.5673], ["O", 0.2122, 0.4479, 0.3366], ["H", 0.4449, 0.9481, 0.2272], ["H", 0.9166, 0.3896, 0.2369], ["H", 0.7776, 0.6143, 0.2295], ["H", 0.24, 0.9253, 0.2135], ["H", 0.9374, 0.8492, 0.8867], ["H", 0.5418, 0.298, 0.8041], ["H", 0.386, 0.9741, 0.815], ["H", 0.178, 0.3195, 0.9217]]}, "definitions": "The barrier for holes is the channel's valence edge less the insulator's, and that for electrons is the insulator's conduction edge less the channel's. By our own rule, the glass's valence edge passes over one filled level for every 20 anions, which in oxides usually puts it 0.2 to 0.7 eV under the highest, and with nitrogen can put it further. Its conduction edge passes over up to as many empty levels that are spread over fewer than ten atoms.", "run_times": ["r²SCAN and HSE06 on the channel in our DFT code, 2 runs (3 to 12 atoms): 8 to 30 s each on 16 vCPUs (AMD EPYC, Intel Xeon).", "melt, quench and vibrations of the glass with PET-MAD, 6 runs (109 atoms): 1,514 to 2,383 s each on 4 vCPUs (AMD EPYC).", "r²SCAN relaxation of the glass in our DFT code, 6 runs (109 atoms): 130 to 353 s each on 16 vCPUs (AMD EPYC).", "levels of the glass in our DFT code, once with HSE06 and twice with dielectric-dependent PBE0, 6 runs (109 atoms): 195 to 494 s each on 16 vCPUs (AMD EPYC).", "melt and quench of the film with PET-MAD, 16 runs (131 atoms): 1,074 to 2,327 s each on 4 vCPUs (AMD EPYC, Intel Xeon).", "relaxation of the sheet on the film with PET-MAD and D3, 16 runs (167 atoms): 267 to 628 s each on 4 vCPUs (AMD EPYC, Intel Xeon).", "r²SCAN+rVV10 relaxation of the stack in our DFT code, 16 runs (167 atoms): 68 to 155 s each on 16 vCPUs (AMD EPYC, Intel Xeon)."]}